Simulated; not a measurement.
{"formula": "MgHfIrIn", "space_group": "P4mm", "property": "magnetic ground state among collinear orders", "method": {"name": "r²SCAN", "program": "dft", "known_error": "On metals with no moment on V to Ni or in an f shell in our tests, it told rightly whether a magnet has a net moment or is an antiferromagnet in 4 of 7, gave moments to 7 of 18 that have no magnetic order, and made weak magnets' moments several times too large. Its competing phases and elements may have used any of our builds. Put on one zero, their energies agreed within 0.13 meV per atom in nine of ten, but about one magnetic run in fifty ended in another state."}, "notes": ["The moments are spins alone, and a site's is that within a sphere whose radius is about 0.4 of its atom's shortest bond."], "caution": "Some of these results are doubtful; see the notes after them.", "structure": {"cell": {"a": 3.152, "c": 7.587}, "sites": [["Mg", "1a", 0, 0, 0], ["Hf", "1a", 0, 0, 0.4258], ["Ir", "1b", 0.5, 0.5, 0.2154], ["In", "1b", 0.5, 0.5, 0.7167]], "relaxed_in": "r²SCAN", "starting_structure": "a calculated one from the Alexandria database"}, "values": {"magnetic_order": "antiferromagnetic", "kind_of_order_is_decided_in_this_method": true, "net_moment_μB_per_formula_unit": 0.0, "site_moments_μB": {"Hf": [0.1, -0.1], "Ir": [0.02, -0.02]}, "list_of_orders": [{"order": "the ground state's order (spins opposed in all of the Hf–Hf pairs at 7.59 Å)", "energy_meV_per_magnetic_atom": -1.2}, {"order": "parallel spins", "energy_meV_per_magnetic_atom": 0}]}, "ground_state": {"method": "r²SCAN", "program": "dft", "energy_above_hull_meV_per_atom": 59}, "notes_on_the_results": {"notes": ["By their coarse meshes of k-points, the list's energies can be several meV off.", "Spins are parallel out to 7.05 Å, and opposed in all of the Hf–Hf pairs at 7.59 Å and in all at 8.22 Å. Each spin is spread over several atoms or lies between them. The spin density's absolute value adds up to 0.24 μB per formula unit, and the moments within atomic spheres, without their signs, to 0.12. The state that counts as parallel spins has a net moment of 0.14 μB per formula unit, though part of that state's own spin density is opposed, so that its absolute value adds up to 0.20. DFT often gives a metal weak moments that the real one lacks, so this one's may not be real.", "This is the lowest state found from seven collinear starts. The list's distances and energies, per Hf, are from rougher runs with fewer k-points, on the structure relaxed from parallel spins. With the full k-points, and relaxed only where that promised a gain, this state lies 2.0 meV per Hf below parallel spins. Relaxing this order promised next to no gain, so its structure is the one to which the parallel start relaxed. The list leaves out the starts that lost their opposed spins, or that were compared only on other k-points.", "Its bands and formation energy have no values with spin–orbit coupling, since the run with it ended with other moments than the run without, which may or may not be the coupling's doing.", "The ground state leaves out spin–orbit coupling, which would change its few states at the Fermi level."]}}